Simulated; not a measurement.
{"formula": "Cu6TaNbSe8", "space_group": "F-43m", "property": "point defect", "of": {"defect": "N on Se's site", "site": ["Se", "16e", 0.1245, 0.1245, 0.1245]}, "method": {"name": "HSE06 supercell at one k-point, with the atoms held where r²SCAN left them after a search in PBEsol, and corrected for its size", "program": "VASP 6.6.1, with our DFT code for the band gap and the permittivities, and pydefect 0.10.1 for the correction"}, "notes": ["Only the nearest neighbours are listed, so longer bonds may be left out.", "The remaining notes are on the crystal's structure and ground state.", "r²SCAN puts Cu's and Ag's filled d levels too high, so such a compound's gap is typically 0.6 to 1.1 eV too narrow, and can close."], "caution": "Some of these results are doubtful; see the notes after them.", "structure": {"cell": {"a": 11.33}, "sites": [["Cu", "24f", 0.2503, 0, 0], ["Ta", "4a", 0, 0, 0], ["Nb", "4b", 0.5, 0.5, 0.5], ["Se", "16e", 0.1245, 0.1245, 0.1245], ["Se", "16e", 0.6247, 0.6247, 0.6247]], "relaxed_in": "r²SCAN", "starting_structure": "a calculated one from the Materials Project"}, "values": {"host_band_gap_eV": 2.3, "stable_charges": [0, -1], "transition_levels": [{"charges": "0/-1", "above_valence_band_eV": null, "below_conduction_band_eV": null}]}, "ground_state": {"method": "r²SCAN", "program": "our DFT code", "energy_above_hull_meV_per_atom": 0, "magnetic_order": "none"}, "notes_on_the_results": {"notes": ["Charges from +1 to −1 were calculated, in a supercell of 64 atoms whose images lie 11.3 Å apart. There, at one mean-value k-point, away from Γ, VASP relaxed ten defect structures with PBEsol, and then, with r²SCAN, the best at each charge that the defect held. A relaxation stops, often at its first step in the second functional, once it is predicted to gain under 4 meV more in the first or 8 meV in the second, and that gain is counted. One that runs out of steps may have up to 50 meV left. The size correction (after Kumagai and Oba) uses a static permittivity of 7.0. Of two sites it is on the one that is lowest at a charge of −1, by 0.15 eV in PBEsol. Its other charges were started only there, and on another site its levels may differ.", "VASP then ran HSE06 on three of the defect's structures and on the perfect cell, with the atoms held. Those are the states that were stable in r²SCAN or might become so, and the hybrid hasn't tested any other charge. The valence-band top is the perfect cell's highest level, moved by r²SCAN's step from its k-point to the true top, and the gap of 2.3 eV is HSE06's by our DFT code. These values leave out spin–orbit coupling, which narrows the ground state's gap by 0.02 eV.", "A carrier that is widely spread in r²SCAN isn't shown to be localised in the hybrid. In so small a cell its exchange with itself and the size correction then make its level too deep, so that isn't settled. In our tests such acceptors came out 0.15 to 0.35 eV deeper than measured.", "As the Fermi level rises through the gap, the defect's charge goes from 0 to −1. (0/−1) isn't settled, and came out 0.58 eV above the valence-band top and 1.72 eV below the conduction-band bottom. No positive state was found to be stable in the gap (though the crossing (+1/0) lies only 0.05 eV inside the valence band).", "Counting from the valence-band top, the study from r²SCAN's energies, in the same gap, has (0/−1) at 0.36 eV. Not all of that study's levels are settled.", "At a charge of −1, it has 1 Ta at 1.88 Å and 3 Cu at 2.03 Å, where Se had 1 Ta at 2.44 Å and 3 Cu at 2.45 Å, and lies 0.7 Å off the site. At a charge of 0, with one unpaired electron and 66% of the atoms' spin on three Cu, two Se and one N, it has 1 Ta at 1.88 Å and 3 Cu at 2.02 Å, where Se had 1 Ta at 2.44 Å and 3 Cu at 2.45 Å, and lies 0.7 Å off the site.", "At a charge of −1, HSE06 leaves a force of 0.8 eV/Å, net of any in the perfect cell, on an atom, so that state might gain up to some tenths of an eV by relaxing."], "on_the_method": {"known_error": "Only two deep acceptors' levels were checked, which were 0.06 and 0.13 eV deeper than measured."}}, "run_times": {"this_property": ["Our DFT code, r²SCAN single point (16 atoms, 3×3×3 k-mesh): 14 s on 4 vCPUs (AMD EPYC).", "Our DFT code, HSE06 single point with band energies (16 atoms, 3×3×3 k-mesh, bands at 1 k-point): 56 s on 16 vCPUs (AMD EPYC).", "Our DFT code, r²SCAN single point with band energies (16 atoms, 4×4×4 k-mesh, bands at 4 k-points): 25 s on 4 vCPUs (AMD EPYC).", "Our DFT code, r²SCAN DFPT Γ-point phonons, permittivity and Born charges with their ground state (16 atoms, 4×4×4 k-mesh, further k-points of its own for the field's response): 63 s on 16 vCPUs (AMD EPYC).", "pydefect, finite-size charge corrections, 17 runs: 2 to 5 s each on 4 vCPUs, summing to 42 s.", "Its runs, timed or not, include those on the perfect crystal, and the semilocal search for the defect's structures."]}}